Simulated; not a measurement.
{"formula": "Sr4SnBi", "space_group": "P4/mmm", "property": "optical response and colour of a metal", "method": {"name": "r²SCAN", "program": "dft", "known_error": "In our tests on 21 metals, its reflectance near 633 nm missed the measured one by 4 percentage points in the median, but by 19 to 28 in copper, TiN and AuAl₂, and in an earlier test by 38 in VN."}, "notes": ["The spectrum is that of independent particles, without local fields or spin–orbit coupling. The free electrons' damping isn't calculated, but taken as 0.1 eV. The transitions between bands are smeared by 0.1 eV, and their lifetimes, which would smooth peaks and dips, are left out.", "A reflectance is a flat surface's at normal incidence, and the colour is that of its mirror reflection in daylight. They and ε are means over polarisations. The film is free-standing and has that mean ε, and the sunlight is AM1.5G. The sphere is far smaller than the wavelength, and a value for a range is a mean over photon energy.", "These are the figures of the magnetic order that is given, and can change much with that order. The plasma energy and colour can be far off if the moments are false.", "The lowest plasmon is taken as the first energy at which ε₁ rises through zero with an ε₂ under 2, or under 5 if that zero is sharp. The strongest peak of energy loss can lie far higher."], "caution": "The crystal's structure or ground state is in some doubt; see the notes after the results.", "structure": {"cell": {"a": 5.642, "c": 7.978}, "sites": [["Sr", "4i", 0, 0.5, 0.2431], ["Sn", "1a", 0, 0, 0], ["Bi", "1d", 0.5, 0.5, 0.5]], "relaxed_in": "r²SCAN", "starting_structure": "a calculated one from the Alexandria database"}, "values": {"unscreened_plasma_energy_of_free_electrons_eV": 2.27, "polarisation_of_plasmon_and_onset": "none, as they are those of the mean ε", "lowest_plasmon_eV": 0.75, "interband_onset_eV": null, "width_of_clear_window_above_plasmon_eV": 0.55, "reflectance_percent": {"450 nm": 38, "550 nm": 32, "633 nm": 31, "650 nm": 30}, "permittivity_at_633_nm": {"ε1": 9.4, "ε2": 5.7}, "interband_ε2": {"0.5 eV": 0.14, "0.75 eV": 0.13, "1 eV": 0.32, "1.25 eV": 0.73, "1.5 eV": 3.7, "2 eV": 5.8, "3 eV": 14, "5 eV": 5.2}, "colour_CIELAB": {"L*": 64, "a*": 1, "b*": -7, "C*": 7}, "sunlight_absorbed_by_an_opaque_piece_percent": 69, "daylight_through_a_10_nm_film_percent": 47, "width_of_hyperbolic_range_eV": 0.0, "absorption_of_a_small_sphere_in_water_um2_per_um3": {"400 to 700 nm": 9.7, "700 to 1350 nm": 2.3}, "mean_interband_ε2_from_800_to_2500_nm": 0.85}, "ground_state": {"method": "r²SCAN", "program": "dft", "energy_above_hull_meV_per_atom": 43, "magnetic_order": "ferromagnetic", "kind_of_order_is_decided_in_this_method": false}, "notes_on_the_results": {"notes": ["The free electrons' plasma energy is 2.27 eV (2.2 across c and 2.3 along c). With the transitions between bands, the lowest plasmon lies at 0.75 eV, where the mean ε₁ rises through zero and ε₂, with the free electrons' part, is 1.3. By axis, the lowest plasmons are: 0.74 eV across c and 0.76 eV along c.", "Up to 8 eV, the mean ε₂ of the transitions between bands has local peaks of 14 at 3.1 eV and 6.9 at 4.8 eV. It is already over 1 at 0.3 eV, the lowest energy that is looked at, so no onset is given. But it falls under 1 higher up. Counting only energies below 5 eV, it stays there longest from 0.31 eV, and that stretch ends at 1.29 eV. It stays under 1 from the plasmon up to 1.29 eV, which is a clear window of 0.55 eV.", "Between 0.5 and 5 eV, a small sphere of it in water absorbs with its most prominent peak at 0.64 eV, where its cross-section for each volume is 32 μm² per μm³ and ε is −3.1 + 2.0i for the polarisation that absorbs most. By 5 eV that cross-section has risen further, to 94. The sphere's plasmon needs ε₁ near −3.5 and a small ε₂.", "From 4.11 eV to 4.82 eV, ε₁ is negative for one polarisation and positive for another, and that is the widest of several such stretches. But to count as hyperbolic it has to be larger in size than ε₂ in both, and no such range is 0.05 eV wide. Within that stretch it comes nearest at 4.74 eV, where ε is −1.0 + 6.7i across c and 1.1 + 7.3i along c.", "The remaining notes are on the crystal's structure and ground state.", "The magnetic order is undecided, since a rougher run with opposed spins, which are slight within the atomic spheres, ended near or below parallel spins and wasn't followed up. DFT often gives a metal weak moments that the real one lacks, so this one's may not be real."]}, "run_times": {"this_property": ["r²SCAN single point with independent-particle optics (6 atoms, 392 k-points, 196-point k-mesh for the optics, 123 bands, k·p interpolation between the k-points, spin-polarised): 1.9 min on 4 vCPUs (AMD EPYC)."]}}